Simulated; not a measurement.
{"formula": "CsRbPtF6", "space_group": "P-31c", "property": "electric field gradients and quadrupole couplings", "method": {"name": "r²SCAN", "program": "dft", "known_error": "In our tests on 74 crystals, 83 quadrupole couplings of various elements lay typically 10% from the measured ones, and within 25% four times in five, though small ones can be far off."}, "notes": ["The gradients are for atoms at rest. Vzz is the tensor's principal value of largest size. A coupling is the size of eQVzz/h, for the isotope's tabulated quadrupole moment Q (Stone, IAEA, INDC(NDS)-0833, 2021).", "Spin–orbit coupling is left out, which can move the gradients at and beside Pt. In our tests it moved some heavy elements' by next to nothing, and Bi's in Bi₂Se₃ by over half.", "The remaining notes are on the crystal's structure and ground state.", "In our tests on compounds of Rh, Ir, Pd, Pt or Au with oxygen or a halogen, the gap in r²SCAN was typically 30 to 50% narrower than HSE06's, which may itself be too wide.", "With spin–orbit coupling a gap in r²SCAN is usually too narrow, so it needn't be nearer the real one than the gap without."], "values": {"sites": {"Cs": {"Vzz_1e21_V_per_m2": 8.21, "asymmetry": 0.0, "isotope": "133Cs", "quadrupole_coupling_size_MHz": 0.681, "highest_NQR_line_MHz": 0.146}, "Rb": {"Vzz_1e21_V_per_m2": 4.35, "asymmetry": 0.0, "Vzz_axis": "along c", "isotope": "87Rb", "quadrupole_coupling_size_MHz": 14.0, "highest_NQR_line_MHz": 7.02}, "Pt": {"Vzz_1e21_V_per_m2": null}, "F": {"Vzz_1e21_V_per_m2": 21.0, "asymmetry": 0.02}}}, "structure": {"cell": {"a": 6.749, "c": 9.767}, "sites": [["Cs", "2b", 0, 0, 0], ["Rb", "2c", "1/3", "2/3", 0.25], ["Pt", "2d", "2/3", "1/3", 0.25], ["F", "12i", 0.0938, 0.428, 0.6384]], "relaxed_in": "r²SCAN", "starting_structure": "a calculated one from the Alexandria database"}, "ground_state": {"method": "r²SCAN", "program": "dft", "energy_above_hull_meV_per_atom": 58, "magnetic_order": "none"}, "notes_on_the_results": {"notes": ["In 10²¹ V/m², Vzz comes out as −1.27 (asymmetry 0.00) at Pt. That isn't given as a value, since it's what is left of large parts that cancel, on which our codes have disagreed."]}, "run_times": {"this_property": ["r²SCAN single point with electric field gradients (18 atoms, 144 k-points): 42 s on 4 vCPUs (Intel Xeon)."]}}